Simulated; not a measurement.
{"formula": "Sr3WN4", "space_group": "Pmn2_1", "property": "point defect", "of": {"defect": "Sr vacancy", "site": ["Sr", "2a", 0, 0.1437, 0]}, "method": {"name": "HSE06 supercell at one k-point, with the atoms held where r²SCAN left them after a search in PBEsol, and corrected for its size", "program": "VASP 6.6.1, with our DFT code for the band gap and the permittivities, and pydefect 0.10.1 for the correction", "known_error": "This sort of defect wasn't checked systematically, but donors' levels deeper than 0.1 eV were 0.3 eV from measured ones on average, and anion vacancies' 0.5 eV; it binds localised holes less deeply than our study in r²SCAN, by up to 2 eV in the widest gaps."}, "notes": ["VASP then ran HSE06 on seven of the defect's structures and on the perfect cell, with the atoms held. Those are the states that were stable in r²SCAN or might become so, and the hybrid hasn't tested any other charge. The valence-band top is the perfect cell's highest level, moved by r²SCAN's step from its k-point to the true top, and the gap of 3.1 eV is HSE06's by our DFT code. These values leave out spin–orbit coupling, which hardly changes the ground state's gap.", "The remaining notes are on the crystal's structure and ground state.", "The gap in r²SCAN is typically 20 to 30% too narrow, by our tests."], "caution": "Some of these results are doubtful; see the notes after them.", "values": {"stable_charges": null, "transition_levels": null}, "structure": {"cell": {"a": 7.922, "b": 6.885, "c": 5.69}, "sites": [["Sr", "2a", 0, 0.1437, 0], ["Sr", "4b", 0.2433, 0.3255, 0.4989], ["W", "2a", 0, 0.821, 0.4662], ["N", "2a", 0, 0.0878, 0.5459], ["N", "2a", 0, 0.8161, 0.142], ["N", "4b", 0.2023, 0.692, 0.5525]], "relaxed_in": "r²SCAN", "starting_structure": "a calculated one from the Open Quantum Materials Database"}, "ground_state": {"method": "r²SCAN", "program": "our DFT code", "energy_above_hull_meV_per_atom": 49, "magnetic_order": "none"}, "notes_on_the_results": {"notes": ["Charges from +4 to −2 were calculated, in a supercell of 64 atoms whose images lie 11.4 Å apart. There, at one mean-value k-point, away from Γ, VASP relaxed 24 defect structures with PBEsol, and then, with r²SCAN, the best at each charge that the defect held. A relaxation stops, often at its first step in the second functional, once it is predicted to gain under 4 meV more in the first or 8 meV in the second, and that gain is counted. One that runs out of steps may have up to 50 meV left. The size correction (after Kumagai and Oba) uses a static permittivity of 8.9 to 11.7 by axis. Of two sites it is on the one that is lowest at a charge of −2, by 0.40 eV in PBEsol. Its other charges were started only there, and on another site its levels may differ.", "Its levels in HSE06 aren't settled, since not every run finished soundly.", "Counting from the valence-band top, the study from r²SCAN's energies, in the same gap, has (+3/−1) unsettled at 0.42 eV; (−1/−2) at 1.12 eV. That study's energy at a charge of −1 isn't plain r²SCAN's, whose self-interaction tends to spread a carrier. The trapped hole's energy is taken from its orbital, as calculated in the same structure without that carrier. Not all of that study's levels are settled.", "These further numbers aren't settled. By HSE06's own states, at +3, +2, +1, −1 and −2, (+3/−1) lies 0.53 eV above the valence-band top, and (−1/−2) lies 0.99 eV above the valence-band top.", "The remaining notes are on the crystal's structure and ground state.", "The crystal lies 49 meV per atom above another structure of this formula, one built by analogy with a form of Sr₃MoN₄, in space group C2/c."]}, "run_times": {"this_property": ["Our DFT code, r²SCAN single point (16 atoms, 36 k-points): 10 s on 4 vCPUs (AMD EPYC).", "Our DFT code, HSE06 single point with band energies (16 atoms, 36 k-points, bands at 1 k-point): 65 s on 16 vCPUs (AMD EPYC).", "Our DFT code, r²SCAN single point with band energies (16 atoms, 90 k-points, bands at 4 k-points): 20 s on 4 vCPUs (AMD EPYC).", "Our DFT code, r²SCAN DFPT Γ-point phonons, permittivity and Born charges with their ground state (16 atoms, 48 k-points, further k-points of its own for the field's response): 57 s on 16 vCPUs (AMD EPYC).", "pydefect, finite-size charge corrections, 33 runs: 2 to 10 s each on 4 vCPUs (AMD EPYC), summing to 2.5 min.", "Its runs, timed or not, include those on the perfect crystal, and the semilocal search for the defect's structures."]}}